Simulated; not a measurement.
{"formula": "C6H24F6N2O2Sn", "space_group": "C2/m", "property": "Bader charges", "method": {"name": "r²SCAN+rVV10, with Bader's analysis of the density", "program": "our DFT code", "known_error": "In our tests on over 100 crystals, our DFT code's and VASP's mean charges of an element differed by 0.01 e in the median, and by about 0.3 e at most, in perchlorates, where our DFT code's match a calculation with all the electrons."}, "notes": ["Sites are numbered by element in the order of the structure's list, and are given only where an element's atoms differ by 0.05 e or more.", "A Bader charge is not an oxidation state: in a salt it's usually smaller, and in an alloy it also counts how the atoms share the space.", "Our own script averages the atoms' charges, and gives any maximum of the density on a bond between two like atoms of a non-metal or metalloid to those atoms.", "The values leave out spin–orbit coupling.", "The remaining notes are on the crystal's structure and ground state.", "In a crystal of molecules, the gap in r²SCAN+rVV10 was typically 35 to 45% narrower than by G₀W₀ in our tests."], "structure": {"cell": {"a": 14.561, "b": 7.235, "c": 7.757, "beta": 119.1}, "sites": [["N", "4i", 0.2357, 0, 0.7201], ["H", "4i", 0.2094, 0, 0.9643], ["H", "4i", 0.3024, 0, 0.7011], ["H", "8j", 0.0398, 0.3923, 0.2421], ["H", "8j", 0.1072, 0.1751, 0.6526], ["H", "8j", 0.1471, 0.1611, 0.4683], ["H", "8j", 0.1762, 0.377, 0.0013], ["H", "8j", 0.2243, 0.2897, 0.6892], ["Sn", "2a", 0, 0, 0], ["C", "4i", 0.2758, 0, 0.9364], ["C", "8j", 0.1739, 0.1696, 0.6255], ["O", "4i", 0.416, 0, 0.6957], ["F", "4i", 0.1483, 0, 0.2049], ["F", "8j", 0.0309, 0.1929, 0.8543]], "relaxed_in": "r²SCAN+rVV10", "starting_structure": "a calculated one from the Materials Project"}, "values": {"mean_charges_e": {"N": -1.11, "H": 0.21, "Sn": 2.82, "C": 0.24, "O": -1.25, "F": -0.77}, "charges_of_unlike_sites_e": {"H1": 0.08, "H2": 0.52, "H3": 0.63, "H4": 0.08, "H5": 0.09, "H6": 0.08, "H7": 0.09}, "mean_basin_volumes_Å3": {"N": 9.1, "H": 4.9, "Sn": 9.2, "C": 9.7, "O": 21.0, "F": 16.2}}, "ground_state": {"method": "r²SCAN+rVV10", "program": "our DFT code", "energy_above_hull_meV_per_atom": 72, "magnetic_order": "none"}, "notes_on_the_results": {"notes": ["The basins leave out 4% of the cell, where the density is under 0.001 electrons per bohr³."]}, "run_times": {"this_property": ["Our DFT code, r²SCAN+rVV10 single point with Bader charges (41 atoms, 120 k-points): 18 s on 16 vCPUs (AMD EPYC)."]}}